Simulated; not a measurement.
{"formula": "Y3Mg2TiS8", "space_group": "R-3m", "property": "surface energy and band edges", "of": {"face": "(1 1 -2 0)", "terminations": ["YMg2TiS4, with 2 S at 1.82 Å beneath it as cut", "2 S, with 2 Y at 0.13 Å beneath it as cut"]}, "method": {"name": "r²SCAN on a slab", "program": "dft"}, "notes": ["The cut breaks 7.1 Y–S (2.69 to 2.73 Å), 2.4 Mg–S (2.50 Å) and 2.4 Ti–S (2.56 Å) bonds per nm², for the two new faces together.", "The slab's two sides differ, so its energy and stress are their means, and any pair of numbers is in the order of the terminations.", "The slab is bare and stoichiometric. A learned potential (PET-OMat) chose its cut.", "The remaining notes are on the crystal's structure and ground state.", "r²SCAN can choose the wrong magnetic order, or give one to a crystal that really has none."], "caution": "Some of these results are doubtful; see the notes after them.", "values": {"mean_surface_energy_J_per_m2": null, "ionisation_energy_eV": null, "electron_affinity_eV": null}, "structure": {"cell": {"a": 7.798, "c": 18.72}, "sites": [["Y", "9d", 0.5, 0, 0.5], ["Mg", "6c", 0, 0, 0.3752], ["Ti", "3a", 0, 0, 0], ["S", "6c", 0, 0, 0.2456], ["S", "18h", 0.1555, 0.8445, 0.0785]], "relaxed_in": "r²SCAN", "starting_structure": "a calculated one from the Materials Project", "slab": {"atoms": 70, "thickness_A": 19.5, "surface_cell": {"a": 7.69, "b": 10.95, "gamma": 91.1}}}, "ground_state": {"method": "r²SCAN", "program": "dft", "energy_above_hull_meV_per_atom": 47, "magnetic_order": "ferromagnetic", "kind_of_order_is_decided_in_this_method": false}, "notes_on_the_results": {"notes": ["As cut, the slab has an electric field inside, from a polar cut or from charge that passes between its sides, and it wasn't relaxed. Another termination of this face needn't have one. Such a field tilts a slab's levels, and makes its energy depend on its thickness. So its figures are unreliable, and none is given as a value.", "The remaining notes are on the crystal's structure and ground state.", "The magnetic order is undecided, since the lowest states are too close to rank with confidence.", "The gap depends on the order: in r²SCAN and on the same k-points, another state, with opposed spins and no net moment, has a gap that is 0.11 eV wider.", "Without a U, the gap in r²SCAN of a compound with moments on an open d shell can be several times too narrow."], "on_the_method": {"known_error": "None applies, since it gives no value."}}, "run_times": {"this_property": ["The learned potential PET-OMat, first guess at the structure, which DFT may not use (14 atoms): 7 s on 4 vCPUs (AMD EPYC).", "The learned potential PET-OMat, screening and relaxations of candidate slabs, 5 runs (at most 96 atoms): from 90 s (1 face) to 8.6 min (13 faces) on 16 vCPUs, summing to 18 min.", "r²SCAN single point, 17 runs (spin-polarised): from 47 s (28 atoms, 72 k-points) to 6.5 min (70 atoms, 40 k-points, cell with vacuum) on 16 vCPUs (AMD EPYC), summing to 37 min.", "r²SCAN single point, 2 runs (14 atoms, spin-polarised): 51 s (108 k-points) and 62 s (112 k-points) on 4 vCPUs (AMD EPYC).", "r²SCAN relaxation in a fixed cell, 5 runs (spin-polarised, cell with vacuum): from 1.8 min (56 atoms, 6 k-points, 7 steps) to 9.7 min (84 atoms, 6 k-points, 12 steps) on 16 vCPUs (AMD EPYC), summing to 20 min.", "r²SCAN single point with band energies, 2 runs (84 atoms, spin-polarised, cell with vacuum): 4.9 min (12 k-points, bands at 17 k-points) and 6.6 min (28 k-points, bands at 14 k-points) on 16 vCPUs (AMD EPYC).", "r²SCAN single point with band energies, 2 runs (14 atoms, bands at 1 k-point, spin-polarised): 10 s (3×3×3 k-mesh) and 14 s (4×4×4 k-mesh) on 4 vCPUs (AMD EPYC).", "HSE06 single point with band energies (14 atoms, 3×3×3 k-mesh, bands at 2 k-points, spin-polarised): 21 s on 16 vCPUs (AMD EPYC).", "HSE06 single point, 2 runs (56 atoms, 6 k-points, spin-polarised, cell with vacuum): 8.5 to 12 min each on 16 vCPUs (AMD EPYC).", "Together these used 29 vCPU-hours.", "These runs were for 5 cuts of its faces together."]}}